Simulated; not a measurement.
{"subject": "In₂O₃ with Nb on 6.25% of the In sites (1.9×10²¹ cm⁻³)", "series": ["Dopants on 6.25% of the In sites of In₂O₃ (1.9×10²¹ cm⁻³)", "Nb on In in In₂O₃"], "host": {"name": "In₂O₃", "space_group": "Ia-3", "conventional_vectors_ang": {"a": [0.0, 0.0, -10.157], "b": [0.0, 10.157, 0.0], "c": [10.157, 0.0, 0.0]}, "about": "Its lattice was relaxed beforehand in our DFT code, with r²SCAN.", "conduction_edge_at": "Γ", "valence_edge_at": "0.19 of the way from Γ to H"}, "cell": {"about": "One neutral dopant in a periodic cell with the undoped lattice, so the dopants form an ordered array, all of them substitutional, with no pairs, clusters or compensating defects. It doesn't show whether so much can be dissolved, or how much of it would be active in a real sample. In particular, one neutral dopant can't form a negative DX centre by taking another's electron.", "formula": "In15O24Nb", "nearest_dopants_apart_ang": 8.8, "vectors_ang": [[-5.078, 5.078, 5.078], [5.078, -5.078, 5.078], [5.078, 5.078, -5.078]]}, "structure": {"method": "r²SCAN in VASP 6.6.1 (our patched build), on a k-mesh of 3×3×3, through Γ, with our own optimiser. PBEsol first relaxed 12 starts with no symmetry in a cell of 80 atoms: the dopant on each of the 2 distinct sites, and on the best one or two, with its neighbours moved out or in, with a bond broken in either of two ways, and shaken. r²SCAN then relaxed the lowest few there, each with the symmetry that it nearly had, and the best once more with no symmetry and a bond stretched. That search was repeated in a cell of 40 atoms, where free electrons cost more, and its best form, if new, was tried too. The lowest, and up to five others that might be lower at this concentration, were then relaxed in this cell. A form with less symmetry is taken only if it's lower by about 0.03 eV. In r²SCAN, a dopant whose valence differs from the replaced atom's began with a moment, and unless one is given lost it, or was lower without it. A hybrid's own relaxation, which wasn't run, might trap a carrier that this leaves free.", "known_error": "The search can miss a lower form for a dopant with two or more spare electrons. ", "site": "In 24d, beside 6 O", "point_group": "2", "keeps_the_site's_symmetry": true, "dopant's_move_ang": 0.04, "bonds_ang": ["O 2.013", "O 2.013", "O 2.066", "O 2.066", "O 2.165", "O 2.165"], "moment_bohr_magnetons": 1.01, "the_replaced_atom's_bonds_ang": ["O 2.135", "O 2.135", "O 2.205", "O 2.205", "O 2.228", "O 2.228"], "atoms_near_the_dopant_ang": ["Nb 0.000 0.000 0.000", "O -1.490 -0.883 -1.026", "O -1.490 0.883 1.026", "O 0.741 -1.237 1.480", "O 0.741 1.237 -1.480", "O 1.208 -1.373 -1.160", "O 1.208 1.372 1.160", "In -0.295 2.205 2.552", "In -0.295 -2.205 -2.552", "In 2.244 0.014 2.547", "In 2.244 -0.014 -2.547", "In 2.246 2.538 -0.314", "In 2.246 -2.538 0.314", "In -2.859 0.025 -2.544", "In -2.859 -0.025 2.544", "In -0.319 2.860 -2.523", "In -0.319 -2.860 2.524", "In -2.859 2.541 0.323", "In -2.859 -2.541 -0.323", "O 3.551 0.975 -1.116", "O 3.551 -0.975 1.116", "O -1.415 -1.337 3.522", "O -1.415 1.337 -3.522", "O 0.890 -0.976 -3.955", "O 0.890 0.976 3.955"], "other_forms": [{"energy_over_it_eV": 0.04, "site": "In 24d, beside 6 O", "point_group": "2", "keeps_the_site's_symmetry": true, "dopant's_move_ang": 0.04, "bonds_ang": ["O 1.994", "O 1.994", "O 2.018", "O 2.018", "O 2.207", "O 2.207"], "moment_bohr_magnetons": 0.88}, {"energy_over_it_eV": 0.1, "site": "In 8b, beside 6 O", "point_group": "-3", "keeps_the_site's_symmetry": true, "dopant's_move_ang": 0.0, "bonds_ang": ["O 2.077", "O 2.077", "O 2.077", "O 2.077", "O 2.077", "O 2.077"], "moment_bohr_magnetons": 1.01}], "notes": ["Another site or form lies close, and the other methods might prefer it."]}, "lattice_strain": {"method": "r²SCAN in VASP 6.6.1 (our patched build): the doped cell's stress, less the undoped cell's and corrected for the plane waves' cutoff and the forces left on its atoms, over the host's stiffness. This is the strain that would free the cell, to first order, averaged over the dopant's orientations. It includes the free carriers' own effect. The bands below are at the undoped lattice, and the gap's further change is the undoped host's under this strain, in r²SCAN.", "known_error": "Against measured lattices, for 17 dopants in Si, Ge, diamond, GaAs, GaSb and two oxides, the median error in the strain over the dopants' density was 0.25 Å³, or 9%, with every sign right, which passed our check. In those oxides, Nb's in SrTiO₃ was 1% too large, and Sn's in In₂O₃ 37% too small. It has no layered host.", "mean_linear_strain_percent": 0.166, "linear_strain_over_the_dopants'_density_ang3": 0.87, "gap's_further_change_eV": -0.028}, "bands": {"method": "Each method is a self-consistent run in VASP 6.6.1 (our patched build) on the structure above, with a Gaussian smearing of 0.08 eV and no spin–orbit coupling. Our own script unfolds its orbitals by projecting them on the host's Bloch states. A doped cell's band edge is where most of the weight of the host's edge state has gone, so the dopant's own states may lie in the gap beyond it. Where the dopant splits degenerate states, an edge or valley is the mean of those that fold onto one k-point of the cell. Changes are from the same cell with no dopant, and an edge's own shift is against the mean potential at the cores of the host's atoms beyond the dopant's neighbours. A share on an atom is that of the weight within all the atoms' spheres. Carriers count as free where over half of their orbital (or 35%, if that gives a whole number of them) lies on the host's few states nearest the edge, or nearly all on its nearest dozen, and the edge itself holds some. Two filled orbitals that share one such state evenly count as one. The plane waves reach 430 eV, with the PAW files In_d_GW, Nb_sv and O_GW. The undoped host's Fermi surface for that many carriers comes from fine k-meshes of its primitive cell, in the same method, at 0 K, and gives the rigid bands' values. The unfolded band's shift and slope at one pair of k-points then give the values with the dopant, and those with the same carriers in a uniform background in its place. Those points lie away from the array's Bragg planes, on HSE06's surface for the nearest of 0.5, 1, 2 or 3 carriers in the cell. An ordered array also slows an orbital just by mixing in the host's states that it folds nearby, as a random alloy wouldn't. So the slope is divided by that which the same mixture of up to 14 of the nearest would have in the rigid bands. The Fermi level and the edges keep the array's repulsion between those states, except among nearly level ones, whose mean is taken. The optical mass is ne²/ε₀ωp², with ωp unscreened, so a measured plasma edge lies lower by about √ε∞. It has no enhancement by phonons. None of these functionals has the carriers' dynamical screening, which narrows a real doped crystal's gap, and only the hybrid has part of their exchange. The absorption edge is the lowest vertical transition that the carriers don't block, whether or not it's allowed, with no excitons or band tails. The band that holds no carriers is taken to shift as its edge does. Levels are from the doped cell's valence edge, and their ranges are over the k-points that were run. The dopant's own are the states with over a quarter of their weight on it, within the energies that were looked at.", "known_error": "The masses missed our check against measured plasma energies: for 10 pairs of host and dopant, HSE06's median error was 32%, and the meta-GGAs' 19 to 34%. In HSE06, Mo in In₂O₃ got no mass, and counts as a miss. P in Ge was within 1%, Sn in In₂O₃ about 10% too light, C in GaAs 45% too heavy, and Nb in SrTiO₃ 65% too light. Two labs' masses for Al in ZnO themselves differ by a factor of 1.8. The rise of the absorption edge, or of the Fermi level over the valence edge, missed our check: for 10 donors in oxides and GaN, HSE06's was always above the measured one, by a median of 0.24 eV, or 82%, and the meta-GGAs' by 0.23 to 0.29 eV. It had the right order in 39 of the 41 pairs of one lab's samples that differ by over 0.05 eV. The gap's narrowing by carriers missed our check: for Si in β-Ga₂O₃ and Zn in GaAs, HSE06 gave only about 12% of that inferred from measurements, and the meta-GGAs about 5%. Which of a dopant's carriers are bound, and its own levels, weren't checked against measurements, and one dopant in a cell can't be a mixture of charge states. Mo on 6.25% of In₂O₃'s In sites has no free electrons here in HSE06, though measured Mo-doped films have 2 to 5×10²⁰ cm⁻³. In our tests on F in ZnO and Al in Si, a cutoff of 620 eV with finer grids moved the meta-GGAs' change of gap, Fermi level and mass by at most 1%. For Al in 54 atoms of Si, a finer k-mesh moved HSE06's by 3%, 1% and under 1%. The array's shape matters. For 147 dopants in two shapes of cell, scaled to one concentration, r²SCAN's change of gap differed by a median of 0.012 eV (28% of it), and for one in ten by over 0.04 eV, or more than its own size. Between two shapes of cell, for 120 donors and acceptors in r²SCAN, the dopant's effect on the Fermi level differed by a median of 0.006 eV (2% of its depth), and for one in ten by over 0.04 eV (9%). Its effect on the mass differed by under 4% of the mass for nine in ten. ", "HSE06, a screened hybrid": {"k_mesh": "2×2×2, shifted off Γ", "spin": "It was started with a moment, and the array's moments are all parallel. An edge's level is the two spins' mean.", "outcome": "Each dopant gives 1 free electron to the host's conduction band, or 1.9×10²¹ cm⁻³.", "moment_bohr_magnetons": {"in_the_dopant's_sphere": 0.74, "in_its_neighbours'": -0.04}, "undoped_gap_eV": 2.587, "gap_change_eV": 0.022, "conduction_edge": {"shift_eV": -0.081, "weight_kept_percent": 94, "on_the_dopant_percent": 2.1, "minority_spin_over_majority_eV": -0.138}, "valence_edge": {"shift_eV": -0.104, "weight_kept_percent": 88, "on_the_dopant_percent": 0.2, "split_in_the_majority_spin_between": [{"shift_eV": -0.161, "weight_percent": 34}, {"shift_eV": -0.056, "weight_percent": 54}], "minority_spin_over_majority_eV": -0.012}, "free_electrons": {"with_the_dopant": {"fermi_level_above_the_conduction_edge_eV": 1.682, "fermi_level_above_the_valence_edge_eV": 4.291, "absorption_edge's_rise_eV": 1.717, "optical_mass_in_electron_masses": 0.448, "unscreened_plasma_energy_eV": 2.42}, "undoped_in_a_uniform_background": {"gap_change_eV": -0.203, "fermi_level_above_the_conduction_edge_eV": 1.774, "absorption_edge's_rise_eV": 1.592, "optical_mass_in_electron_masses": 0.427, "unscreened_plasma_energy_eV": 2.48}, "undoped_with_rigid_bands": {"fermi_level_above_the_conduction_edge_eV": 1.708, "absorption_edge's_rise_eV": 1.73, "optical_mass_in_electron_masses": 0.44, "unscreened_plasma_energy_eV": 2.45, "states_at_the_fermi_level_per_eV_cm3": 2.3e+21}}, "band_at_the_fermi_surface": {"slope_over_the_undoped_band's": 0.98, "with_only_the_seven_nearest_put_down_to_the_array": 0.98, "with_the_array's_own_slowing": 0.95, "weight_kept_percent": 90, "on_the_dopant_percent": 4.8, "mostly_in_its_shell": "d", "on_the_replaced_atom_when_undoped_percent": 3.2}, "dopant's_own_levels": [{"shell": "d", "lies": "in the conduction band", "spin": "majority", "mean_eV": 3.24, "range_eV": [3.2, 3.29], "filled_percent": 100, "on_the_dopant_percent": 74}, {"shell": "d", "lies": "in the conduction band", "spin": "majority", "mean_eV": 5.23, "range_eV": [5.14, 5.43], "filled_percent": 0, "on_the_dopant_percent": 65}, {"shell": "d", "lies": "in the conduction band", "spin": "majority", "mean_eV": 5.79, "range_eV": [5.71, 5.98], "filled_percent": 0, "on_the_dopant_percent": 64}, {"shell": "d", "lies": "in the conduction band", "spin": "minority", "mean_eV": 6.01, "range_eV": [5.42, 6.74], "filled_percent": 0, "on_the_dopant_percent": 49}], "energies_looked_at_eV": [-1.1, 6.1], "notes": ["The dopant's effect on the Fermi level's depth is uncertain, as another method's note shows."]}, "r²SCAN, a meta-GGA": {"k_mesh": "5×5×5, through Γ", "spin": "It was started with a moment, and the array's moments are all parallel. An edge's level is the two spins' mean.", "outcome": "Each dopant gives 1 free electron to the host's conduction band, or 1.9×10²¹ cm⁻³.", "moment_bohr_magnetons": {"cell": 0.97, "in_the_dopant's_sphere": 0.71, "in_its_neighbours'": -0.01}, "undoped_gap_eV": 1.647, "gap_change_eV": 0.199, "conduction_edge": {"shift_eV": 0.087, "weight_kept_percent": 96, "on_the_dopant_percent": 1.1, "minority_spin_over_majority_eV": 0.021}, "valence_edge": {"shift_eV": -0.112, "weight_kept_percent": 88, "on_the_dopant_percent": 0.2, "split_in_the_majority_spin_between": [{"shift_eV": -0.173, "weight_percent": 39}, {"shift_eV": -0.067, "weight_percent": 49}], "minority_spin_over_majority_eV": 0.003}, "free_electrons": {"undoped_in_a_uniform_background": {"gap_change_eV": -0.041, "fermi_level_above_the_conduction_edge_eV": 1.702, "absorption_edge's_rise_eV": 1.682, "optical_mass_in_electron_masses": 0.462, "unscreened_plasma_energy_eV": 2.39}, "undoped_with_rigid_bands": {"fermi_level_above_the_conduction_edge_eV": 1.691, "absorption_edge's_rise_eV": 1.713, "optical_mass_in_electron_masses": 0.462, "unscreened_plasma_energy_eV": 2.39, "states_at_the_fermi_level_per_eV_cm3": 2.4e+21}, "rigid_bands'_change_with_spin_orbit_coupling": {"fermi_level's_depth_eV": -0.002, "optical_mass_percent": 0}}, "dopant's_own_levels": [{"shell": "d", "lies": "in the conduction band", "spin": "majority", "mean_eV": 3.3, "range_eV": [3.09, 3.8], "filled_percent": 87, "on_the_dopant_percent": 65}, {"shell": "d", "lies": "in the conduction band", "spin": "majority", "mean_eV": 4.3, "range_eV": [3.86, 4.89], "filled_percent": 0, "on_the_dopant_percent": 59}, {"shell": "d", "lies": "in the conduction band", "spin": "minority", "mean_eV": 4.81, "range_eV": [4.09, 5.67], "filled_percent": 0, "on_the_dopant_percent": 54}], "energies_looked_at_eV": [-1.0, 5.3], "notes": ["We couldn't follow the unfolded band at the sampled k-points, where the dopant mixes strongly with it or another band crosses it, so it's given no Fermi level or mass."]}, "TASK, a meta-GGA made for band gaps": {"k_mesh": "5×5×5, through Γ", "spin": "It was started with a moment, and the array's moments are all parallel. An edge's level is the two spins' mean.", "outcome": "Each dopant gives 1 free electron to the host's conduction band, or 1.9×10²¹ cm⁻³.", "moment_bohr_magnetons": {"cell": 1.07, "in_the_dopant's_sphere": 0.83, "in_its_neighbours'": -0.08}, "undoped_gap_eV": 2.665, "gap_change_eV": 0.139, "conduction_edge": {"shift_eV": 0.032, "weight_kept_percent": 96, "on_the_dopant_percent": 1.2, "minority_spin_over_majority_eV": 0.052}, "valence_edge": {"shift_eV": -0.107, "weight_kept_percent": 89, "on_the_dopant_percent": 0.2, "split_in_the_majority_spin_between": [{"shift_eV": -0.165, "weight_percent": 36}, {"shift_eV": -0.065, "weight_percent": 52}], "minority_spin_over_majority_eV": -0.002}, "free_electrons": {"undoped_in_a_uniform_background": {"gap_change_eV": -0.098, "fermi_level_above_the_conduction_edge_eV": 1.611, "absorption_edge's_rise_eV": 1.538, "optical_mass_in_electron_masses": 0.458, "unscreened_plasma_energy_eV": 2.4}, "undoped_with_rigid_bands": {"fermi_level_above_the_conduction_edge_eV": 1.593, "absorption_edge's_rise_eV": 1.618, "optical_mass_in_electron_masses": 0.46, "unscreened_plasma_energy_eV": 2.39, "states_at_the_fermi_level_per_eV_cm3": 2.4e+21}}, "dopant's_own_levels": [{"shell": "d", "lies": "in the conduction band", "spin": "majority", "mean_eV": 3.63, "range_eV": [3.41, 3.88], "filled_percent": 100, "on_the_dopant_percent": 73}, {"shell": "d", "lies": "in the conduction band", "spin": "majority", "mean_eV": 4.86, "range_eV": [4.48, 5.37], "filled_percent": 0, "on_the_dopant_percent": 63}, {"shell": "d", "lies": "in the conduction band", "spin": "minority", "mean_eV": 5.66, "range_eV": [4.98, 6.58], "filled_percent": 0, "on_the_dopant_percent": 58}], "energies_looked_at_eV": [-1.0, 6.3], "notes": ["We couldn't follow the unfolded band at the sampled k-points, where the dopant mixes strongly with it or another band crosses it, so it's given no Fermi level or mass."]}, "LAK, a meta-GGA made for gaps and bonding": {"k_mesh": "5×5×5, through Γ", "spin": "It was started with a moment, and the array's moments are all parallel. An edge's level is the two spins' mean.", "outcome": "Each dopant gives 1 free electron to the host's conduction band, or 1.9×10²¹ cm⁻³.", "moment_bohr_magnetons": {"cell": 1.01, "in_the_dopant's_sphere": 0.76, "in_its_neighbours'": 0.0}, "undoped_gap_eV": 1.915, "gap_change_eV": 0.21, "conduction_edge": {"shift_eV": 0.108, "weight_kept_percent": 96, "on_the_dopant_percent": 1.1, "minority_spin_over_majority_eV": 0.02}, "valence_edge": {"shift_eV": -0.102, "weight_kept_percent": 89, "on_the_dopant_percent": 0.2, "split_in_the_majority_spin_between": [{"shift_eV": -0.162, "weight_percent": 37}, {"shift_eV": -0.061, "weight_percent": 51}], "minority_spin_over_majority_eV": 0.004}, "free_electrons": {"with_the_dopant": {"fermi_level_above_the_conduction_edge_eV": 1.575, "fermi_level_above_the_valence_edge_eV": 3.7, "absorption_edge's_rise_eV": 1.804, "optical_mass_in_electron_masses": 0.515, "unscreened_plasma_energy_eV": 2.26}, "undoped_in_a_uniform_background": {"gap_change_eV": -0.014, "fermi_level_above_the_conduction_edge_eV": 1.66, "absorption_edge's_rise_eV": 1.665, "optical_mass_in_electron_masses": 0.461, "unscreened_plasma_energy_eV": 2.39}, "undoped_with_rigid_bands": {"fermi_level_above_the_conduction_edge_eV": 1.654, "absorption_edge's_rise_eV": 1.674, "optical_mass_in_electron_masses": 0.462, "unscreened_plasma_energy_eV": 2.39, "states_at_the_fermi_level_per_eV_cm3": 2.4e+21}}, "band_at_the_fermi_surface": {"slope_over_the_undoped_band's": 0.9, "with_only_the_seven_nearest_put_down_to_the_array": 0.89, "with_the_array's_own_slowing": 0.87, "weight_kept_percent": 83, "on_the_dopant_percent": 10.0, "mostly_in_its_shell": "d", "on_the_replaced_atom_when_undoped_percent": 3.4}, "dopant's_own_levels": [{"shell": "d", "lies": "in the conduction band", "spin": "majority", "mean_eV": 3.22, "range_eV": [3.08, 3.36], "filled_percent": 100, "on_the_dopant_percent": 68}, {"shell": "d", "lies": "in the conduction band", "spin": "majority", "mean_eV": 4.47, "range_eV": [4.06, 5.08], "filled_percent": 0, "on_the_dopant_percent": 61}, {"shell": "d", "lies": "in the conduction band", "spin": "minority", "mean_eV": 5.08, "range_eV": [4.36, 5.96], "filled_percent": 0, "on_the_dopant_percent": 56}], "energies_looked_at_eV": [-1.1, 5.6], "notes": ["The dopant's effect on the Fermi level's depth is uncertain. Against the uniform background it's -0.08 eV by the sampled k-points, but -0.15 eV by the two cells' own k-meshes, of a depth of 1.57 eV."]}}, "run_times": ["PBEsol relaxation of a doped cell in VASP, 12 runs (80 atoms): 411 to 1,375 s each on 16 vCPUs (AMD EPYC).", "r²SCAN relaxation of a doped cell in VASP, 17 runs (40 to 80 atoms): 514 to 20,076 s each on 32 vCPUs (AMD EPYC, Intel Xeon).", "PBEsol relaxation of a doped cell in VASP, 12 runs (40 atoms): 180 to 638 s each on 8 vCPUs (AMD EPYC, Intel Xeon).", "r²SCAN relaxation of a doped cell in VASP, 3 runs (40 atoms): 1,222 to 1,959 s each on 16 vCPUs (Intel Xeon).", "r²SCAN stress of the doped cell in VASP (40 atoms): 2,796 s on 32 vCPUs (AMD EPYC).", "r²SCAN stress of the undoped cell in VASP (40 atoms): 1,062 s on 16 vCPUs (AMD EPYC).", "r²SCAN bands of the doped cell in VASP (40 atoms): 2,335 s on 32 vCPUs (AMD EPYC).", "r²SCAN bands of the undoped cell in VASP (40 atoms): 1,130 s on 16 vCPUs (AMD EPYC).", "r²SCAN bands of the undoped cell with carriers in a uniform background in VASP (40 atoms): 519 s on 16 vCPUs (AMD EPYC).", "TASK bands of the doped cell in VASP (40 atoms): 3,547 s on 32 vCPUs (AMD EPYC).", "TASK bands of the undoped cell in VASP (40 atoms): 788 s on 16 vCPUs (AMD EPYC).", "TASK bands of the undoped cell with carriers in a uniform background in VASP (40 atoms): 1,267 s on 16 vCPUs (Intel Xeon).", "LAK bands of the doped cell in VASP (40 atoms): 2,117 s on 32 vCPUs (AMD EPYC).", "LAK bands of the undoped cell in VASP (40 atoms): 787 s on 16 vCPUs (AMD EPYC).", "LAK bands of the undoped cell with carriers in a uniform background in VASP (40 atoms): 1,095 s on 16 vCPUs (AMD EPYC).", "HSE06 bands of the doped cell in VASP (40 atoms): 4,896 s on 32 vCPUs (AMD EPYC).", "HSE06 bands of the undoped cell in VASP (40 atoms): 1,181 s on 32 vCPUs (AMD EPYC).", "HSE06 bands of the undoped cell with carriers in a uniform background in VASP (40 atoms): 1,150 s on 32 vCPUs (AMD EPYC)."]}